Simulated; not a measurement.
{"formula": "Tl3PaGe2Te6", "space_group": "C2/m", "property": "band gap", "method": {"name": "HSE06, without phonons or spin–orbit coupling, but for the values that name the coupling", "program": "dft", "known_error": "In our three tests on gaps that end in an empty f level, HSE06 without spin–orbit coupling lay 0 to 1.1 eV above the measured optical gap."}, "notes": ["The change that spin–orbit coupling makes to the gap is from HSE06 made self-consistent with it.", "Coordinates of k are in the reciprocal axes of the conventional cell.", "The remaining notes are on the crystal's structure and ground state.", "Few compounds of Pa have been made, so a missing competing phase is likelier than usual."], "structure": {"cell": {"a": 7.575, "b": 13.115, "c": 8.267, "beta": 107.74}, "sites": [["Tl", "2a", 0, 0, 0], ["Tl", "4g", 0, 0.3343, 0], ["Pa", "2d", 0, 0.5, 0.5], ["Ge", "4h", 0, 0.1674, 0.5], ["Te", "4i", 0.2368, 0, 0.708], ["Te", "8j", 0.2351, 0.3335, 0.7065]], "relaxed_in": "r²SCAN+rVV10", "starting_structure": "a calculated one from the Alexandria database"}, "values": {"band_gap_eV": 1.16, "gap_type": "indirect", "valence_top_at": "zone-boundary point k = (0, 0, 0.5)", "conduction_bottom_at": "zone-boundary point k = (0.5, 0.5, −0.5)", "least_direct_gap_eV": 1.41, "least_direct_gap_at": "zone-boundary point k = (0, 0, 0.5)", "band_gap_with_spin_orbit_eV": 1.02, "least_direct_gap_with_spin_orbit_eV": 1.28}, "ground_state": {"method": "r²SCAN+rVV10", "program": "dft", "energy_above_hull_meV_per_atom": 12, "band_gap_eV": 0.81, "band_gap_with_spin_orbit_eV": 0.65, "magnetic_order": "none"}, "notes_on_the_results": {"notes": ["The coupling changes the ground state's gap by at most a third, and on average narrows its direct gaps by under a third of the least one, so the bands are taken not to be inverted by it."]}, "run_times": {"this_property": ["HSE06 single point with band energies, 3 runs (12 atoms): from 82 s (12 k-points, bands at 7 k-points) to 3.7 min (3×3×3 k-mesh, bands at 9 k-points) on 16 vCPUs, summing to 8.2 min.", "HSE06 single point, 3 runs (12 atoms): from 59 s (12 k-points) to 3.1 min (36 k-points) on 16 vCPUs (Intel Xeon), summing to 5.9 min.", "HSE06+SOC single point with band energies (12 atoms, 3×3×3 k-mesh, bands at 3 k-points): 19 min on 16 vCPUs (Intel Xeon).", "Together these used 8.9 vCPU-hours."]}}